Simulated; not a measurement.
{"material": "amorphous SiO₂/largely crystalline HfO₂ with an oxide layer of 50% Nd and 50% Sc, at 3.6×10¹⁴ cations/cm²", "family": "thinner and thicker dipole layers between amorphous silica and largely crystalline hafnia", "design": {"dopant": "Sc", "codopant": "Nd", "share": 50, "cations": 4}, "added_cations_1e14_per_cm2": {"Nd": 1.81, "Sc": 1.81}, "method": "Learned potentials made this structure. NEP89 quenched the two films, and PET-MAD relaxed them, and then, with every mass set to 25 u, melted the middle of the stack at 5000 K, held it at 3200 K for 4.5 ps, cooled it to 1400 K in 9 ps and then to 100 K, and relaxed it. r²SCAN in our DFT code at 500 eV (PAW, Γ point, dipole correction) then relaxed it for up to 12 steps, towards 0.12 eV/Å. Atoms tagged 0 stayed where the potentials put them, and those tagged 2 moved as one body. The undoped stacks' and crystalline oxides' values were calculated beforehand in our DFT code, with the same PAW files. A threshold shift is the vacuum step of a blank, which is the same stack with a layer of HfO₂, less this stack's. The learned potential is poor for open 4f shells, so it melted La in place of Nd, and only the DFT relaxation tells the two apart. There Nd is trivalent, with its 4f electrons held in the core, so their levels are left out of the gap. The blank's layer has as many cations as this one. What HSE06 adds to the blank is taken from a blank with eight. No cell was tested for whether bonds still join the silica to the hafnia.", "check_against_measurements": "At this dose the method failed its check. With La, Al and Y, mean shifts from the blank were 0.165 V off, where predicting no shift gives 0.166, though the three came out in the measured order. From the stack with no layer, which wasn't the check's zero, they were 0.05 V off. The measured values were interpolated or scaled from other doses, and the other elements and quantities are unchecked at this one. No measured shift was compared for Nd. Measured with Sc alone, in other stacks: −0.05 V for a whole film of its oxide, with fixed charge taken out (Adachi et al., ECS Transactions 11(4), 157, 2007).", "limits": "There is no silicon channel, gate metal or fixed charge, and the layer was put at the interface by hand. The potentials have no explicit long-range electrostatics. PET-MAD's energies favour large dipoles more than r²SCAN's do, so it probably exaggerates differences between layers. The slab's free faces can set its gap. The melt's height is fixed by an assumed volume for each oxide, which the added thickness mostly repeats.", "note": "This is one small glass. Its step scatters from glass to glass by 0.6 to 1.2 V, depending on the layer, so only the mean of many is a prediction. A state's shares are as our DFT code divides it among the atoms, and another division would give other shares.", "caution": "Some of these results are doubtful; see the notes after them.", "zero_of_the_shifts": "The blank only adds HfO₂ to HfO₂, which should shift nothing, yet its vacuum step lies 0.21 ± 0.05 V from that of the stack with no layer, for an unknown cause. So the zero of these shifts is unsure by about that much, and those from the blank were mostly more negative than the measured ones.", "threshold_shift_of_all_cells_V": {"mean": -0.239, "standard_error": 0.07, "cells": 127, "mean_from_the_stack_with_no_layer": -0.028}, "r2SCAN": {"vacuum_step_hafnia_less_silica_eV": -0.434, "slab_gap_eV": 4.216, "highest_filled_state_shares": {"O": 0.95, "Si": 0.0, "Hf": 0.04, "Sc": 0.01, "Nd": 0.01}, "lowest_empty_state_shares": {"O": 0.48, "Si": 0.06, "Hf": 0.11, "Sc": 0.01, "Nd": 0.35}, "threshold_shift_V": -0.947, "largest_force_left_eV_per_angstrom": 0.074, "dopants": {"Nd": {"effective_coordination_number": 4.7, "oxygen_bond_angstrom": 2.365, "share_of_its_oxygens_on_Si": 0.6, "share_of_its_oxygens_on_Hf": 0.5}, "Sc": {"effective_coordination_number": 5.77, "oxygen_bond_angstrom": 2.142, "share_of_its_oxygens_on_Si": 0.09, "share_of_its_oxygens_on_Hf": 1.0}}, "Si_O_Si_bridges": 41, "oxygens_on_one_Si": 14, "O_O_bonds": 0}, "structure_from_the_learned_potentials": {"cell_angstrom": [10.5, 10.5, 27.0], "elements": "O O Si O O O O O O O Si O O O Si Si O O Si Si O O Si Si O O Si O Si Si O Si Si Si Si Si O Si Si O Si O Si O O O O O Si O O O O O O Si O O O O O O O Si O O Si O O O O O Hf O O Hf O O O O O Hf Hf Hf O Hf O O O O Hf O O O Hf O O Hf Hf O O O O O O O Hf O O O Hf Hf Hf O O O O O O O O Hf O O O Hf Hf Hf O Hf O Hf O O Hf O O O O Hf Hf Hf O O O Sc O O O Nd O O Sc Nd", "tags": "0101110100101101000010010111110001110000000001010000111101111101111110002112122122111122222122111122112112122111211221212211211212222112112212211111111111", "positions_angstrom": [[8.918, 8.432, 8.367], [3.153, 0.628, 12.08], [9.775, 1.052, 7.133], [7.605, 9.893, 10.108], [1.255, 7.977, 11.908], [5.526, 0.715, 11.013], [4.837, 8.443, 7.965], [9.613, 8.292, 10.815], [6.283, 1.078, 8.58], [0.777, 1.049, 6.546], [5.488, 9.124, 13.572], [5.702, 6.305, 5.536], [0.721, 10.382, 10.698], [4.968, 6.636, 9.962], [7.134, 6.383, 6.408], [0.205, 9.192, 11.625], [3.78, 4.45, 5.281], [2.109, 9.531, 5.421], [1.842, 8.138, 6.262], [5.511, 2.351, 7.935], [4.867, 10.262, 14.531], [2.535, 3.349, 7.235], [4.111, 5.93, 5.932], [7.984, 3.731, 10.416], [6.579, 3.515, 7.712], [1.209, 6.811, 14.284], [0.634, 1.269, 9.878], [3.306, 6.717, 12.723], [2.123, 7.698, 13.284], [8.318, 8.47, 9.856], [4.159, 5.885, 7.556], [8.142, 3.76, 7.434], [2.794, 3.078, 8.804], [1.511, 1.032, 17.006], [4.751, 6.364, 13.342], [1.686, 3.74, 11.345], [8.94, 2.442, 6.834], [2.239, 0.499, 6.119], [9.228, 8.556, 6.776], [8.087, 7.658, 6.007], [5.133, 6.892, 8.399], [8.111, 5.044, 6.409], [3.501, 2.99, 5.97], [4.367, 2.756, 9.004], [4.866, 2.257, 6.461], [0.575, 2.44, 11.059], [2.849, 6.98, 5.613], [6.602, 4.601, 10.351], [3.508, 9.333, 8.294], [3.264, 0.193, 7.4], [6.653, 6.576, 7.951], [2.259, 8.384, 7.831], [7.498, 7.173, 10.442], [0.828, 4.634, 12.37], [5.19, 7.642, 14.254], [4.21, 10.293, 11.23], [0.204, 7.961, 6.319], [2.141, 4.169, 9.817], [7.717, 2.101, 10.534], [5.955, 6.14, 12.312], [4.71, 9.034, 12.134], [3.07, 3.504, 12.144], [8.663, 4.085, 8.945], [6.823, 0.817, 10.083], [3.583, 9.724, 9.846], [8.753, 4.185, 11.749], [6.28, 6.119, 10.754], [1.984, 1.687, 9.127], [4.62, 5.177, 14.404], [9.102, 10.183, 6.524], [2.8, 1.732, 5.188], [9.939, 0.973, 8.753], [10.258, 8.144, 21.385], [4.812, 5.316, 17.966], [7.154, 10.431, 16.074], [6.758, 2.896, 21.388], [8.588, 2.809, 18.036], [1.511, 4.19, 21.759], [3.258, 1.421, 19.998], [3.355, 7.516, 16.22], [10.256, 9.396, 19.802], [3.258, 2.895, 21.386], [3.136, 3.692, 14.129], [8.559, 1.509, 16.478], [10.026, 9.606, 13.001], [10.174, 9.249, 17.705], [8.508, 1.751, 21.812], [3.258, 6.672, 20.0], [6.759, 6.671, 19.999], [8.506, 9.44, 21.76], [8.508, 5.559, 20.287], [8.533, 0.093, 18.162], [10.259, 6.674, 19.996], [1.507, 1.749, 21.81], [5.24, 6.654, 16.386], [1.671, 2.137, 14.162], [2.413, 9.125, 13.93], [10.118, 4.084, 17.581], [3.258, 8.145, 21.387], [5.008, 1.749, 21.811], [0.059, 0.535, 16.488], [8.563, 7.055, 14.242], [10.258, 1.422, 19.999], [8.795, 0.942, 14.428], [5.01, 10.487, 17.934], [5.009, 6.999, 21.812], [3.345, 9.085, 17.651], [6.757, 9.395, 19.803], [10.257, 4.146, 19.805], [1.603, 10.498, 18.274], [6.824, 9.231, 17.706], [8.581, 9.437, 14.414], [6.759, 8.144, 21.387], [1.38, 8.082, 17.601], [6.869, 2.529, 16.106], [5.004, 4.19, 21.76], [8.505, 4.191, 21.762], [7.025, 9.284, 13.234], [6.758, 1.422, 20.0], [6.853, 5.404, 16.223], [8.51, 6.999, 21.812], [5.008, 0.309, 20.287], [9.769, 3.097, 15.781], [1.493, 5.255, 18.129], [3.258, 4.145, 19.802], [1.567, 6.466, 16.311], [8.464, 6.702, 16.367], [1.507, 0.31, 20.284], [10.224, 5.659, 16.193], [5.008, 5.56, 20.287], [5.007, 9.439, 21.76], [8.507, 0.31, 20.287], [6.758, 4.144, 19.804], [6.798, 7.936, 16.144], [3.248, 3.919, 17.728], [1.506, 9.44, 21.758], [5.072, 8.001, 17.952], [8.571, 5.339, 18.112], [3.258, 9.394, 19.802], [10.258, 2.895, 21.388], [2.963, 0.542, 14.06], [1.507, 5.56, 20.287], [1.507, 6.999, 21.812], [4.22, 2.199, 14.647], [9.651, 8.567, 15.895], [5.354, 1.266, 16.158], [4.734, 2.708, 17.487], [1.586, 2.571, 17.479], [2.595, 4.669, 15.901], [9.944, 2.603, 13.508], [8.535, 8.008, 18.027], [2.792, 0.332, 16.227], [6.767, 3.902, 17.613], [9.657, 6.31, 12.566]]}, "structure_after_r2SCAN": {"cell_angstrom": [10.5, 10.5, 27.0], "elements": "O O Si O O O O O O O Si O O O Si Si O O Si Si O O Si Si O O Si O Si Si O Si Si Si Si Si O Si Si O Si O Si O O O O O Si O O O O O O Si O O O O O O O Si O O Si O O O O O Hf O O Hf O O O O O Hf Hf Hf O Hf O O O O Hf O O O Hf O O Hf Hf O O O O O O O Hf O O O Hf Hf Hf O O O O O O O O Hf O O O Hf Hf Hf O Hf O Hf O O Hf O O O O Hf Hf Hf O O O Sc O O O Nd O O Sc Nd", "tags": "0101110100101101000010010111110001110000000001010000111101111101111110002112122122111122222122111122112112122111211221212211211212222112112212211111111111", "positions_angstrom": [[8.918, 8.432, 8.367], [3.145, 0.617, 12.065], [9.775, 1.052, 7.133], [7.64, 9.916, 10.11], [1.239, 7.931, 11.894], [5.532, 0.717, 11.011], [4.837, 8.443, 7.965], [9.602, 8.242, 10.824], [6.283, 1.078, 8.58], [0.777, 1.049, 6.546], [5.486, 9.114, 13.551], [5.702, 6.305, 5.536], [0.727, 10.328, 10.647], [4.952, 6.62, 9.956], [7.134, 6.383, 6.408], [0.205, 9.163, 11.604], [3.78, 4.45, 5.281], [2.109, 9.531, 5.421], [1.842, 8.138, 6.262], [5.511, 2.351, 7.935], [4.857, 10.264, 14.492], [2.535, 3.349, 7.235], [4.111, 5.93, 5.932], [7.998, 3.747, 10.427], [6.579, 3.515, 7.712], [1.202, 6.792, 14.262], [0.641, 1.248, 9.88], [3.31, 6.715, 12.703], [2.122, 7.682, 13.273], [8.317, 8.472, 9.861], [4.159, 5.885, 7.556], [8.142, 3.76, 7.434], [2.794, 3.078, 8.804], [1.517, 1.019, 16.997], [4.748, 6.358, 13.336], [1.7, 3.701, 11.359], [8.94, 2.442, 6.834], [2.239, 0.499, 6.119], [9.228, 8.556, 6.776], [8.087, 7.658, 6.007], [5.133, 6.892, 8.399], [8.111, 5.044, 6.409], [3.501, 2.99, 5.97], [4.367, 2.756, 9.004], [4.866, 2.257, 6.461], [0.582, 2.404, 11.079], [2.849, 6.98, 5.613], [6.614, 4.61, 10.357], [3.508, 9.333, 8.294], [3.264, 0.193, 7.4], [6.653, 6.576, 7.951], [2.259, 8.384, 7.831], [7.465, 7.194, 10.417], [0.862, 4.58, 12.425], [5.175, 7.641, 14.244], [4.216, 10.293, 11.224], [0.204, 7.961, 6.319], [2.121, 4.156, 9.822], [7.72, 2.121, 10.535], [5.95, 6.144, 12.307], [4.722, 9.025, 12.106], [3.101, 3.472, 12.12], [8.663, 4.085, 8.945], [6.831, 0.829, 10.087], [3.584, 9.728, 9.839], [8.798, 4.226, 11.734], [6.271, 6.125, 10.752], [1.984, 1.684, 9.123], [4.615, 5.161, 14.379], [9.102, 10.183, 6.524], [2.8, 1.732, 5.188], [9.939, 0.973, 8.753], [10.257, 8.125, 21.373], [4.816, 5.303, 17.962], [7.174, 10.421, 16.036], [6.756, 2.878, 21.375], [8.609, 2.791, 18.02], [1.51, 4.171, 21.747], [3.257, 1.402, 19.986], [3.356, 7.514, 16.208], [10.255, 9.377, 19.789], [3.257, 2.876, 21.373], [3.126, 3.686, 14.116], [8.561, 1.508, 16.457], [10.034, 9.601, 12.968], [10.169, 9.237, 17.691], [8.507, 1.732, 21.8], [3.257, 6.653, 19.988], [6.758, 6.652, 19.987], [8.505, 9.421, 21.747], [8.507, 5.54, 20.275], [8.525, 0.083, 18.142], [10.258, 6.655, 19.984], [1.506, 1.73, 21.798], [5.24, 6.65, 16.388], [1.646, 2.136, 14.133], [2.413, 9.113, 13.899], [10.113, 4.09, 17.58], [3.257, 8.126, 21.374], [5.006, 1.73, 21.799], [0.059, 0.539, 16.491], [8.597, 7.005, 14.217], [10.256, 1.404, 19.987], [8.83, 0.952, 14.395], [5.012, 10.473, 17.89], [5.007, 6.98, 21.799], [3.349, 9.068, 17.65], [6.756, 9.376, 19.791], [10.256, 4.127, 19.793], [1.62, 10.488, 18.26], [6.833, 9.22, 17.687], [8.588, 9.456, 14.397], [6.758, 8.125, 21.374], [1.374, 8.076, 17.586], [6.868, 2.52, 16.11], [5.003, 4.171, 21.748], [8.503, 4.172, 21.749], [7.028, 9.266, 13.226], [6.757, 1.403, 19.988], [6.843, 5.392, 16.205], [8.509, 6.98, 21.8], [5.007, 0.29, 20.274], [9.764, 3.134, 15.758], [1.504, 5.248, 18.116], [3.256, 4.126, 19.789], [1.574, 6.458, 16.31], [8.458, 6.689, 16.32], [1.506, 0.291, 20.272], [10.234, 5.68, 16.213], [5.006, 5.541, 20.275], [5.006, 9.42, 21.748], [8.505, 0.291, 20.274], [6.756, 4.125, 19.791], [6.79, 7.927, 16.125], [3.253, 3.909, 17.722], [1.505, 9.421, 21.745], [5.077, 7.989, 17.948], [8.554, 5.322, 18.09], [3.257, 9.375, 19.79], [10.257, 2.876, 21.375], [2.946, 0.539, 14.045], [1.506, 5.541, 20.275], [1.506, 6.98, 21.8], [4.196, 2.192, 14.628], [9.635, 8.585, 15.869], [5.351, 1.256, 16.137], [4.724, 2.693, 17.466], [1.597, 2.558, 17.463], [2.605, 4.663, 15.886], [9.959, 2.658, 13.543], [8.543, 7.994, 17.997], [2.783, 0.32, 16.198], [6.771, 3.9, 17.61], [9.755, 6.308, 12.546]]}, "notes_on_the_results": {"known_limit": "Where our DFT code holds a lanthanide's 4f shell in the core, it uses pslibrary's PAW files with an added f projector. That projector was set by agreement with VASP, so a repeat in VASP isn't wholly independent. "}, "run_times": ["melt and quench of 2 cells with the learned potential PET-MAD, 64 runs (154 atoms): 2,997 to 4,966 s each on 4 vCPUs (AMD EPYC, Intel Xeon).", "r²SCAN relaxation in our DFT code, 128 runs (154 atoms): 98 to 805 s each on 16 vCPUs (AMD EPYC, Intel Xeon).", "HSE06 single point in our DFT code, 4 runs (154 atoms): 372 to 585 s each on 16 vCPUs (AMD EPYC)."]}